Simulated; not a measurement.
{"formula": "NaCuZrS3", "space_group": "Cmcm", "property": "dielectric response", "method": {"name": "r²SCAN perturbation theory, at 0 K", "program": "dft", "known_error": "In our tests against measurements, in r²SCAN, electronic permittivities over 5, in transition metals' compounds, were typically 16% too high (12 crystals), and static ones over 40 were from 6 to 130% too high, the largest worst (8, mostly measured at room temperature)."}, "notes": ["In our tests on crystals that have gaps under 1.5 eV and no Pb or Bi, the electronic permittivity was up to 40% off.", "Our six compounds of Cu had electronic permittivities 15 to 38% too high.", "The indices and the reflectance, at normal incidence, hold well below the gap and above the vibrations, and the polarisability is by Clausius and Mossotti's relation. A single permittivity is a mean over directions, and the single index and the reflectance follow from the mean electronic permittivity. The principal indices are listed lowest first, and the birefringence is their spread.", "Tensors have x along a and y in the plane of a and b, and a Born tensor is that of the atom at its site's listed position, with a row for each direction of the field. An element's sites are numbered in the structure's order.", "The listed frequencies are harmonic, at Γ and transverse, with each degenerate set given once. Stability away from Γ wasn't calculated.", "The remaining notes are on the crystal's structure and ground state.", "r²SCAN puts Cu's and Ag's filled d levels too high, so such a compound's gap is typically 0.6 to 1.1 eV too narrow, and can close."], "caution": "Some of these results are doubtful; see the notes after them.", "structure": {"cell": {"a": 3.704, "b": 12.969, "c": 9.782}, "sites": [["Na", "4c", 0, 0.2501, 0.25], ["Cu", "4c", 0, 0.5302, 0.25], ["Zr", "4a", 0, 0, 0], ["S", "4c", 0, 0.9229, 0.25], ["S", "8f", 0, 0.3693, 0.5604]], "relaxed_in": "r²SCAN", "starting_structure": "a calculated one from the Materials Project"}, "values": {"static_permittivity": 41.2, "electronic_permittivity": 7.8, "ionic_permittivity": 33.4, "refractive_index": 2.79, "principal_refractive_indices": [2.228, 3.018, 3.056], "birefringence": 0.828, "reflectance_below_the_gap": 0.223, "electronic_polarisability_Å3_per_formula_unit": 19.5, "static_permittivity_tensor": [[45.1, 0, 0], [0, 9.77, 0], [0, 0, 68.6]], "electronic_permittivity_tensor": [[9.34, 0, 0], [0, 4.96, 0], [0, 0, 9.11]], "born_charges_e": [{"site": "Na", "mean": 1.41, "tensor": [[1.15, 0, 0], [0, 1.81, 0], [0, 0, 1.26]]}, {"site": "Cu", "mean": -0.16, "tensor": [[-0.06, 0, 0], [0, 0.2, 0], [0, 0, -0.63]]}, {"site": "Zr", "mean": 5.8, "tensor": [[7.79, 0, 0], [0, 2.2, 0.23], [0, -0.24, 7.42]]}, {"site": "S1", "mean": -2.27, "tensor": [[-1.31, 0, 0], [0, -1.04, 0], [0, 0, -4.45]]}, {"site": "S2", "mean": -2.39, "tensor": [[-3.79, 0, 0], [0, -1.59, 0.21], [0, 0.37, -1.8]]}], "infrared_active_frequencies_cm-1": [56, 78, 84, 102, 112, 116, 143, 147, 178, 191, 263, 264, 282, 289, 311, 314], "permittivity_that_each_adds": [0.35, 15.1, 1.72, 1.76, 0.29, 0.07, 1.23, 9.87, 0.01, 2.55, 0.05, 0.01, 0.04, 0.05, 0.06, 0.21], "other_optical_frequencies_cm-1": [71, 79, 81, 90, 114, 123, 139, 141, 228, 229, 249, 258, 264, 284, 297, 330, 331], "highest_polar_longitudinal_frequency_cm-1": 341}, "ground_state": {"method": "r²SCAN", "program": "dft", "energy_above_hull_meV_per_atom": 0, "magnetic_order": "none"}, "notes_on_the_results": {"notes": ["The k-mesh may be coarse for the vibrations. It wasn't refined further, since a small error in their forces would change the static permittivity by under 4%.", "The least direct gap is only 0.81 eV in r²SCAN, whose gaps are usually too narrow, so the electronic permittivity and the figures that grow with it may be too large. In our tests r²SCAN's ε∞ was 7% above measurement in GaAs, but 29% in Cu₂O, whose band edge has d states.", "Of the 33.4 that the ions add to the mean permittivity, 15.1 comes from the vibration at 78 cm⁻¹ (kinetic energy 37% Zr, 29% Na, 18% S and 16% Cu) and 9.87 from that at 147 cm⁻¹ (66% S, 22% Zr and 12% Na). The lowest vibration that adds 0.1 or more is at 56 cm⁻¹ (57% Na and 35% Zr), and adds 0.35. The polar vibrations' mean frequency, weighted by what each adds and taken over inverse squares, is 96 cm⁻¹.", "The lowest optical vibration's kinetic energy is 57% Na and 35% Zr, and the highest one's 93% S.", "The structure's symmetry forbids piezoelectricity."]}, "run_times": {"this_property": ["r²SCAN DFPT Γ-point phonons, permittivity and Born charges with their ground state (12 atoms, 120 k-points, 675-point k-mesh for the density and further k-points of its own for the field's response): 2.2 min on 16 vCPUs (AMD EPYC)."]}}